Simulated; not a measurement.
{"formula": "Zn2In2S5", "space_group": "R3m", "property": "the band gap in LAK, TASK, mTASK or HLE17, semilocal stand-ins for a hybrid", "method": {"name": "a meta-GGA made for gaps, starting from the crystal as relaxed in r²SCAN+rVV10", "program": "VASP 6.6.1", "settings": {"functional": "LAK"}, "run_in": "LAK", "in_general": "Each meta-GGA is self-consistent on the ground state's structure and magnetic order, without spin–orbit coupling. In our tests against measured gaps, mean errors for s–p semiconductors and wide-gap insulators were: TASK +0.1 and −0.5 eV, mTASK +0.4 and +0.5, LAK −0.2 and −2.4, HLE17 −0.3 and −1.7, and r²SCAN −0.6 and −2.5. All were low for oxides with empty d shells, and TASK averaged −0.7 in oxides and fluorides. VASP gives the levels, and our own scripts find the band edges. Any check in GPAW calls Libxc through a wrapper of our own for LAK and HLE17, and makes some of its PAW files afresh."}, "structure": {"cell": {"a": 3.864, "c": 45.492}, "sites": [["Zn", "3a", 0, 0, 0], ["Zn", "3a", 0, 0, 0.1691], ["In", "3a", 0, 0, 0.407], ["In", "3a", 0, 0, 0.585], ["S", "3a", 0, 0, 0.0961], ["S", "3a", 0, 0, 0.2233], ["S", "3a", 0, 0, 0.3522], ["S", "3a", 0, 0, 0.4886], ["S", "3a", 0, 0, 0.951]], "relaxed_in": "r²SCAN+rVV10", "starting_structure": "a calculated one from the Materials Project"}, "values": {"band_gap_in_LAK_in_eV": 0.55, "excess_of_the_least_direct_gap_over_the_band_gap_in_LAK_in_eV": 0}, "notes_on_the_results": {"notes": ["Band gap in LAK, by VASP, on the structure that r²SCAN+rVV10 gave: 0.55 eV, direct, at Γ.", "Band gap in r²SCAN+rVV10 itself, by our DFT code in the ground state: 0.37 eV, direct, at Γ."]}, "run_times": {"this_calculation": ["VASP, LAK ground state and band-edge search (9 atoms, 121 k-points): 5.7 min on 16 vCPUs (AMD EPYC)."]}}